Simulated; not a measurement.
{"formula": "Ru2FeAl", "space_group": "P4/mmm", "property": "magnetocrystalline anisotropy and orbital moments", "method": {"name": "r²SCAN with spin–orbit coupling, in the projected form, by second variation, summed by tetrahedra", "program": "dft", "known_error": "On 20 ferromagnetic metals in our tests, given their measured structures and orders, it had the measured easy direction for 16 and the anisotropy constant within a factor of two for 10, but another order can reverse its sign. r²SCAN has no unique form for spins that can tilt. On 60 random magnets with small cells, in the DFT code but with smearing, older PAW data and coarser k-meshes, the spin–orbit part in its multicollinear form, which we trust less, differed from the projected form's by a median of 21%, and had the other sign for 6. In the projected form, second variation came within 10% of self-consistent runs for 56 of the 58 of those that had both."}, "notes": ["The anisotropy is for 0 K, and includes the dipolar energy. We haven't tested the orbital moments against measurements.", "The remaining notes are on the crystal's structure and ground state.", "r²SCAN puts the magnetic metals Cr, Fe and Co too low in energy beside many of their compounds, so one that has been made can seem unstable, most of all where that element is among its competing phases.", "r²SCAN can give a metal moments that are too large, or that the real one lacks, and can choose the wrong order."], "structure": {"cell": {"a": 4.194, "c": 2.961}, "sites": [["Ru", "2e", 0, 0.5, 0.5], ["Fe", "1a", 0, 0, 0], ["Al", "1c", 0.5, 0.5, 0]], "relaxed_in": "r²SCAN", "starting_structure": "a calculated one from the Alexandria database"}, "values": {"anisotropy_constant_MJ_per_m3": 2.33, "anisotropy_energy_meV_per_magnetic_atom": 0.76, "easy_axis": "c", "direction_is_clear_of_the_k_point_error": true, "orbital_moments_μB": {"spins along c": {"Ru": -0.023, "Fe": 0.065}, "spins along a": {"Ru": -0.006, "Fe": 0.056}}}, "ground_state": {"method": "r²SCAN", "program": "dft", "energy_above_hull_meV_per_atom": 8, "magnetic_order": "antiferromagnetic"}, "notes_on_the_results": {"notes": ["In the calculated order, spins are opposed in half of the Fe–Fe pairs at 2.96 Å and in none at 4.19 Å. The real crystal's pattern can be another.", "Spin–orbit coupling is added to the collinear state by second variation. In r²SCAN the spin moments within atomic spheres are Ru ±0.16 and 0.00; Fe ±2.96 μB.", "The easy axis is c. Spins at right angles to it, along a, cost 0.76 meV per magnetic atom more, so K = 2.33 MJ/m³, to within about 0.04 from the k-points and how they are summed.", "In meV per magnetic atom, the energy along a less that along c is made of +0.80 from spin–orbit coupling in second variation with smearing, +0.00 from removing the smearing and −0.05 from the dipolar fields between the atoms (without a sample's shape). Half the change in each element's spin–orbit energy is Ru +0.77, Fe −0.01, Al +0.00. That splits what two elements cause together equally between them, and would add up to the first part if second order were exact.", "Orbital moments are means over a site's atoms, projected on orthogonalised (Löwdin) atomic orbitals, in second variation, and positive where parallel to the atom's spin.", "The dipolar part is summed over the spin density of the run without spin–orbit coupling. It leaves out each atom's field on itself, taking an atom to be all the points that lie nearest to it.", "In its projected form, r²SCAN sees the spin density only along the direction that is being tested, so a tilt of the spins away from that direction has no exchange field.", "The finest k-mesh has 1,600 points. The directions' energies are summed on it by tetrahedra, which have no smearing but converge more slowly with the k-mesh. The density, the spin and orbital moments and the elements' shares have a Gaussian smearing of 0.1 eV. The PAW data and the cutoff, of 561 eV, are the defaults of the DFT code.", "The remaining notes are on the crystal's structure and ground state.", "The crystal lies 8 meV per atom above another structure of this formula, one built by analogy with a form of Ru₂FeGa, in space group Fm-3m."]}, "run_times": {"this_property": ["r²SCAN single point (16 atoms, 200 k-points, spin-polarised): 66 s on 4 vCPUs (Intel Xeon).", "NumPy and SciPy, dipolar sum over the spin density: 19 s on 4 vCPUs (Intel Xeon).", "r²SCAN single point with force-theorem magnetic anisotropy, continued from the converged state (16 atoms, 200 k-points, 1,600-point k-mesh for the non-self-consistent bands, spin-polarised): 18 min on 4 vCPUs (Intel Xeon).", "Together these used 76 vCPU-minutes."]}}